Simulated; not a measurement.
{"formula": "Ac3CoO6", "space_group": "Cmc2_1", "property": "orbital make-up of the electronic states", "method": {"name": "r²SCAN+U (U = 2.3 eV on Co), with Löwdin's projections of the states", "program": "our DFT code", "known_error": "In our tests on eleven compounds of Cr to Ni, VASP's U, which acts on other orbitals than our DFT code's, gave the d states 1 to 9 points more of the valence edge, in one made the lowest empty state another band's, and moved the d states' centre up by up to 0.4 eV and the anion's p down by up to 0.6 in the five where those were compared, while another choice of orbitals often changes a share by 10 to 60% of itself."}, "notes": ["Our DFT code projects the states on free atoms' orbitals, made orthogonal by Löwdin's method, and our own script averages over energy, so counts and shares are approximate.", "A shell's centre is the mean energy of the middle 80% of its filled states, over all its element's atoms, and its marks are the means around their 10% and 90% points. Its count includes its share of the bonds, so a formally empty shell has one too.", "What a shell has below the lowest energy that is counted, as in the 2s bands of N, O and F, is left out, so its count can be short.", "Energies are from the valence-band top, and states are counted down to −12 eV. A shell may have gaps between its marks, so its centre is a mean and needn't be a level. Weight in a distant band can pull a mark far out, and the centre too.", "The U lowers the filled states of the shell that it acts on and raises the empty ones, so these figures depend on its size.", "The shares of the highest filled and the lowest empty state are means over any states that are degenerate with them. Those within 0.3 eV can differ, since a flatter band nearby can outweigh that state.", "The rest of the states lies in shells that aren't named, such as most elements' outer s, or in no orbital, as between the atoms. Most metals' empty p shells aren't projected on, so their neighbours' counts and shares take in part of that weight.", "The d shell of Ac is wide enough to take in part of the neighbours' states, so its weight in the filled states can be too high.", "The f shell of Ac is empty in the free atom, so its count is mixed in from other states, and its weight in the filled states depends much on the projection.", "The values leave out spin–orbit coupling.", "The remaining notes are on the crystal's structure and ground state.", "In our tests on oxides, the gap in r²SCAN with a U missed measured ones by 0.5 eV on average, and was about as often too wide as too narrow.", "r²SCAN+U can choose the wrong magnetic order, or give one to a crystal that really has none."], "caution": "The crystal's structure or ground state is in some doubt; see the notes after the results.", "structure": {"cell": {"a": 9.746, "b": 12.212, "c": 5.852}, "sites": [["Co", "4a", 0, 0.1862, 0], ["Ac", "4a", 0, 0.3933, 0.4264], ["Ac", "8b", 0.1966, 0.1108, 0.4638], ["O", "4a", 0, 0.0512, 0.1388], ["O", "4a", 0, 0.2143, 0.6921], ["O", "8b", 0.1485, 0.2579, 0.1637], ["O", "8b", 0.1588, 0.4892, 0.6993]], "relaxed_in": "r²SCAN+U (U = 2.3 eV on Co)", "starting_structure": "a calculated one from the Alexandria database"}, "values": {"filled_shells": {"Co 3d": {"electrons_per_atom": 6.8, "centre_eV": -4.27, "lower_mark_eV": -6.1, "upper_mark_eV": -0.8}, "Ac 6d": {"electrons_per_atom": 1.1, "centre_eV": -2.27, "lower_mark_eV": -3.6, "upper_mark_eV": -1.1}, "Ac 5f": {"electrons_per_atom": 0.4, "centre_eV": -1.71, "lower_mark_eV": -3.6, "upper_mark_eV": -0.7}, "O 2p": {"electrons_per_atom": 4.8, "centre_eV": -1.86, "lower_mark_eV": -3.5, "upper_mark_eV": -0.7}}, "shares_within_0.3_eV_of_the_valence_band_top_percent": {"O 2p": 54, "Co 3d": 37, "Ac 6d": 3, "Ac 5f": 2, "the rest": 3}, "shares_within_0.3_eV_of_the_conduction_band_bottom_percent": {"Co 3d": 69, "O 2p": 21, "Ac 6d": 4, "Ac 5f": 2, "the rest": 3}, "shares_of_the_highest_filled_state_percent": {"O 2p": 58, "Co 3d": 33, "Ac 5f": 3, "Ac 6d": 2, "the rest": 4}, "shares_of_the_lowest_empty_state_percent": {"Co 3d": 82, "O 2p": 13, "Ac 6d": 3, "Ac 5f": 1, "the rest": 1}, "other_spins_edge_below_the_valence_band_top_eV": 0.31, "other_spins_edge_above_the_conduction_band_bottom_eV": 1.65, "top_and_bottom_have_opposite_spins": false}, "ground_state": {"method": "r²SCAN+U", "program": "our DFT code", "energy_above_hull_meV_per_atom": 22, "magnetic_order": "ferromagnetic", "kind_of_order_is_decided_in_this_method": false}, "notes_on_the_results": {"notes": ["The remaining notes are on the crystal's structure and ground state.", "The magnetic order is undecided, since the lowest states are too close to rank with confidence.", "The electrons with a U may settle in several states, and this is the lowest that a search found in this cell."]}, "run_times": {"this_property": ["Our DFT code, r²SCAN+U single point with density of states (20 atoms, 80 k-points, 640-point k-mesh for the density of states, spin-polarised): 7.7 min on 16 vCPUs (Intel Xeon)."]}}